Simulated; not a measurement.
{"formula": "C32H32ClN4O4Ru2", "space_group": "I-4", "property": "refractive index and optical absorption", "method": {"name": "r²SCAN+rVV10 by independent particles, moved to HSE06's gap, without excitons, local fields, phonons or spin–orbit coupling", "program": "dft", "known_error": "We have no test on magnets, and in our tests on 54 other crystals with direct gaps over 1.2 eV, it missed the refractive index measured below the gap by 3% on average."}, "notes": ["In a magnet one shift for all transitions is crude, and those within an ion's own shell, which colour many such crystals, are missing. Local fields would lower the index and the absorption most for light polarised perpendicular to its chains.", "The onsets share the error of HSE06's gap. In our one test on a magnet of a 4d or 5d metal HSE06's gap was about 2 eV wider than the measured one, and in 44 magnetic insulators of 3d metals it missed by 0.7 eV on average.", "The remaining notes are on the crystal's structure and ground state.", "Without a U, the gap in r²SCAN+rVV10 of a compound with moments on an open d shell can be several times too narrow.", "r²SCAN+rVV10 can choose the wrong magnetic order, or give one to a crystal that really has none."], "caution": "Some of these results are doubtful; see the notes after them.", "structure": {"cell": {"a": 13.975, "c": 7.362}, "sites": [["N", "8g", 0.0564, 0.1345, 0.3543], ["H", "8g", -0.0084, 0.7656, 0.9775], ["H", "8g", -0.0061, 0.5882, -0.0578], ["H", "8g", 0.0026, 0.3505, 0.5526], ["H", "8g", 0.0769, 0.1718, 0.243], ["H", "8g", 0.1223, 0.7541, 0.5969], ["H", "8g", 0.1402, 0.8531, 1.0309], ["H", "8g", 0.1487, 0.697, 0.3889], ["H", "8g", 0.1474, 0.3103, 0.9032], ["Ru", "4e", 0, 0, 0.3448], ["C", "8g", 0.0585, 0.7264, 0.9827], ["C", "8g", 0.06, 0.6277, -0.0391], ["C", "8g", 0.0779, 0.1749, 0.5092], ["C", "8g", 0.0796, 0.353, 0.5364], ["C", "8g", 0.1301, 0.2678, 0.5141], ["C", "8g", 0.1433, 0.7765, 1.0075], ["C", "8g", 0.1773, 0.7141, 0.5239], ["C", "8g", 0.2299, 0.2684, 0.4928], ["O", "8g", 0.0568, 0.1345, 0.6606], ["Cl", "2a", 0, 0, 0]], "relaxed_in": "r²SCAN+rVV10", "starting_structure": "a measured one from the Crystallography Open Database"}, "values": {"refractive_index_at_long_wavelengths": 1.9, "electronic_permittivity": 3.63, "refractive_index_at_589_nm": 2.02, "refractive_index_at_589_nm_by_polarisation": {"across c": 1.93, "along c": 2.18}, "birefringence_at_long_wavelengths": 0.086, "birefringence_at_589_nm": 0.252, "abbe_number": null, "onset_of_direct_absorption_at_1_per_μm_eV": 2.62, "onset_above_band_gap_eV": 0.31, "onset_of_direct_absorption_at_10_per_μm_eV": 2.65, "direct_absorption_at_589_nm_per_μm": 0, "efficiency_of_an_ideal_solar_cell_0.5_μm_thick_by_direct_absorption_percent": 4.9}, "ground_state": {"method": "r²SCAN+rVV10", "program": "dft", "energy_above_hull_meV_per_atom": 165, "magnetic_order": "antiferromagnetic"}, "notes_on_the_results": {"notes": ["Every transition is moved up by 0.99 eV, which makes the least direct gap 2.31 eV, as in HSE06. That is also its band gap, to within 0.02 eV.", "The transition across r²SCAN+rVV10's least direct gap is forbidden or nearly so: its Kane energy 2|p|²/m is under 0.01 eV. The first transition at that point whose mean Kane energy is 1 eV or more lies 1.35 eV higher.", "Direct absorption that is under 1 per μm, but can still matter in a thick piece, begins at the least direct gap of 2.31 eV.", "Some polarisation reaches 1 per μm at 2.61 eV, but from 2.89 to 3.52 eV none does, and only at 3.91 eV do they all. By axis, it is first reached at 3.84 eV across c and 2.61 eV along c. In between, the strongest absorption falls back to 0.00 per μm, at 2.95 eV.", "Up to 9 eV, the mean ε₂, smoothed by 0.1 eV, has 5 peaks, of which the lowest in energy and the most prominent are 1.6 at 2.7 eV, 2.5 at 3.6 eV, 2.3 at 4.1 eV and 5.6 at 6.2 eV.", "The mean index rises by 0.2396 from 656 to 486 nm, for an Abbe number of 4.2, which doesn't count, since the crystal absorbs at or near those wavelengths.", "Sunlight (AM1.5G) offers 8.9 mA/cm² above the band gap of 2.30 eV, of which a film 500 nm thick on a mirror, with no reflection at its front, absorbs 2.7. With only the radiative loss of a perfect absorber with that gap, a film's efficiency would be 4.9%.", "A weaker band lies below the main absorption, and the onset at 1 per μm may be either's.", "The remaining notes are on the crystal's structure and ground state.", "The ground state leaves out spin–orbit coupling, which is strong on Ru, and can change or remove the moments, and with them the order and any gap."]}, "run_times": {"this_property": ["HSE06 single point with band energies (150 atoms, 6 k-points, bands at 2 k-points, spin-polarised): 3.8 min on 32 vCPUs (AMD EPYC).", "r²SCAN+rVV10 single point with independent-particle optics (150 atoms, 48 k-points, 24-point k-mesh for the optics, 615 bands, k·p interpolation between the k-points, spin-polarised): 11 min on 16 vCPUs (AMD EPYC).", "r²SCAN+rVV10 single point with independent-particle optics (150 atoms, 48 k-points, 1 k-point for the optics, 197 empty bands, spin-polarised): 57 min on 16 vCPUs (AMD EPYC).", "Together these used 20 vCPU-hours."]}}